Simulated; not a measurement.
{"formula": "Fe2CoPt5", "space_group": "Pbam", "property": "magnetic moments under pressure", "method": {"name": "r²SCAN, from cells of slightly less and more volume with the shape and atoms relaxed, at 0 K", "program": "dft", "known_error": "In our tests of r²SCAN on three strongly magnetic metals, the net moment's fall with pressure was within 12% of the measured one in two of them, but three times too small in YFe₂, and in 29 crystals whose d ln m/d ln V was 1 or more, another meta-GGA found no magnetic order in half, and typically differed by a factor of two in the rest."}, "notes": ["The values leave out spin–orbit coupling.", "The remaining notes are on the crystal's structure and ground state.", "r²SCAN can give a metal moments that are too large, or that the real one lacks, and can choose the wrong order."], "values": {"log_moment_slope_with_log_volume": 0.4, "hydrostatic_bulk_modulus_GPa": 234}, "structure": {"cell": {"a": 5.431, "b": 10.882, "c": 3.839}, "sites": [["Fe", "4g", 0.2479, 0.1219, 0], ["Co", "2b", 0, 0, 0.5], ["Pt", "2d", 0, 0.5, 0.5], ["Pt", "4g", 0.2398, 0.8807, 0], ["Pt", "4h", 0.0094, 0.2451, 0.5]], "relaxed_in": "r²SCAN", "starting_structure": "a calculated one from the Alexandria database"}, "ground_state": {"method": "r²SCAN", "program": "dft", "energy_above_hull_meV_per_atom": 0, "magnetic_order": "ferromagnetic"}, "notes_on_the_results": {"notes": ["With 2% less and more volume (steps of 0.02 in ln V), and the shape and atoms relaxed, in the same magnetic order, the pressure changes by +4.92 and −4.44 GPa, which is a bulk modulus of 234 GPa. Each 1% of volume changes a by 0.32%, b by 0.34% and c by 0.35%.", "The integral of the spin density's size, which is 1.47 μB per atom, changes by −0.80% when squeezed and by +0.79% when stretched, so d ln m/d ln V is 0.40. The net moment changes by −0.077 and +0.078 μB per formula unit."]}, "run_times": {"this_property": ["r²SCAN relaxation in a fixed cell, 8 runs (16 atoms, 420 k-points, spin-polarised): from 70 s (2 steps) to 2.3 min (3 steps) on 16 vCPUs (Intel Xeon), summing to 12 min."]}}